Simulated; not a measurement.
{"formula": "SrBi2Nb2O9", "space_group": "Cmc2_1", "property": "relaxed structure and ground state", "method": {"name": "revPBE", "program": "dft", "in_general": "The crystal is relaxed with density functional theory in a plane-wave PAW code, using revPBE, a GGA functional, with spin. DFT starts from a learned potential's guess (PET-MAD or PET-OMat) where that lies near the starting structure, and from the starting structure too where the guess goes far. A few collinear magnetic orders are tried wherever a moment survives, and the relaxation keeps the starting symmetry unless such an order lowers it. All this is at 0 K, for perfectly ordered crystals, without zero-point energy, spin–orbit coupling, a Hubbard U or long-range dispersion forces.", "caveats": ["Spin–orbit coupling, which is left out, may narrow this gap. In our tests on 266 insulators with bismuth, pooled over methods from PBE and r²SCAN to hybrids and G₀W₀, it took 0.45 eV off the gap in the median, and up to 1.7."]}, "values": {"volume_Å3_per_atom": 14.99, "density_g_per_cm3": 6.61, "formation_energy_eV_per_atom": -2.136, "band_gap_eV": 2.84, "least_direct_gap_eV": 2.84, "magnetic_order": "none"}, "structure": {"cell": {"a": 25.594, "b": 5.69, "c": 5.764}, "sites": [["Sr", "4a", 0, 0.2507, 0], ["Bi", "8b", 0.2003, 0.2152, 0.1062], ["Nb", "8b", 0.0812, 0.2513, 0.4987], ["O", "4a", 0, 0.3005, 0.4492], ["O", "8b", 0.0655, 0.0213, 0.7266], ["O", "8b", 0.0835, 0.4822, 0.1937], ["O", "8b", 0.1529, 0.1801, 0.454], ["O", "8b", 0.2501, 0.4749, 0.2989]], "relaxed_in": "revPBE", "starting_structure": "a calculated one from the Materials Project", "before_relaxation": {"space_group": "Cmc2_1", "cell": {"a": 25.405, "b": 5.648, "c": 5.688}, "sites": [["Sr", "4a", 0, 0.2484, 0], ["Bi", "8b", 0.2003, 0.2138, 0.0822], ["Nb", "8b", 0.0827, 0.2513, 0.4919], ["O", "4a", 0, 0.3065, 0.4506], ["O", "8b", 0.0653, 0.0242, 0.7326], ["O", "8b", 0.0863, 0.471, 0.1856], ["O", "8b", 0.1551, 0.1689, 0.4544], ["O", "8b", 0.2493, 0.4784, 0.291]]}}, "notes_on_the_results": {"notes": ["Relaxed SrBi₂Nb₂O₉: space group Cmc2_1, 28 atoms in the primitive cell, 14.99 Å³ per atom, 6.61 g/cm³", "Neighbours: Sr has 12 O (8 at 2.57 to 2.75 and 4 at 3.15 to 3.19 Å) [distorted SrO₁₂ cuboctahedron]. Bi has 6 O at 2.17 to 2.81 Å. Nb has 6 O at 1.89 to 2.24 Å [NbO₆ octahedron, uneven bonds, angles 80 to 103°]. O1 has 2 Nb at 2.12 Å (158° apart) and 4 Sr (2 at 2.57 to 2.60 and 2 at 3.15 to 3.19 Å). O2 has 2 Nb at 1.90 and 2.24 Å (157° apart) and 2 Sr at 2.63 and 2.64 Å. O3 has 2 Nb at 1.89 and 2.20 Å (163° apart) and 2 Sr at 2.75 and 3.16 Å. O4 has 1 Nb at 1.90 Å and 2 Bi at 2.35 and 2.70 Å. O5 has 4 Bi (3 at 2.17 to 2.43 and 1 at 2.81 Å). The shortest Sr–Nb distance is 3.51 Å, Bi–Bi 3.78 Å and Bi–Nb 3.80 Å.", "Formation energy: −2.136 eV per atom, from fcc Sr (space group Fm-3m, ferromagnetic in revPBE, unlike the real metal), rhombohedral Bi (space group R-3m), bcc Nb (space group Im-3m) and O₂ molecules.", "Magnetism: no moments survive from a start with parallel spins.", "Band gap (revPBE): 2.84 eV, direct, at the zone-boundary point k = (1, 0, 0). Spin–orbit coupling, which is left out, may narrow this gap. In our tests on 266 insulators with bismuth, pooled over methods from PBE and r²SCAN to hybrids and G₀W₀, it took 0.45 eV off the gap in the median, and up to 1.7. Here k is in the reciprocal axes of the conventional cell."]}, "run_times": {"this_calculation": ["The learned potential PET-MAD, first guess at the structure, which DFT may not use (28 atoms): 14 s on 4 vCPUs (AMD EPYC).", "revPBE single point, 2 runs (28 atoms): 25 s (36 k-points, spin-polarised) and 28 s (100 k-points) on 4 vCPUs (AMD EPYC).", "revPBE relaxation (28 atoms, 36 k-points, 9 steps): 14 s on 16 vCPUs (AMD EPYC).", "revPBE single point with band energies, 2 runs (28 atoms, 20 k-points): 11 s (bands at 30 k-points) and 62 s (bands at 74 k-points) on 16 vCPUs (Intel Xeon).", "revPBE single point with band energies (28 atoms, 20 k-points, bands at 19 k-points): 20 s on 4 vCPUs (AMD EPYC).", "Together these used 29 vCPU-minutes."]}}